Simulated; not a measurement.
{"formula": "ErAu2", "space_group": "I4/mmm", "property": "relaxed structure and ground state", "method": {"name": "PBEsol", "program": "VASP 6.6.1", "in_general": "The crystal is relaxed with density functional theory in VASP, a plane-wave PAW code, using PBEsol, a GGA functional, with spin. DFT starts from a learned potential's guess (PET-MAD or PET-OMat) where that lies near the starting structure, and from the starting structure too where the guess goes far. A few collinear magnetic orders are tried wherever a moment survives, and the relaxation keeps the starting symmetry unless such an order lowers it. All this is at 0 K, for perfectly ordered crystals, without zero-point energy, spin–orbit coupling, a Hubbard U or long-range dispersion forces. VASP gives the energies, forces and stresses, and our own optimiser moves the atoms and the cell, with the stress corrected for the finite cutoff.", "caveats": ["Holding 4f in the core can leave false steps in formation energy against La and Lu, which keep it in the valence. We haven't measured them in PBEsol. A frozen 4f shell overstates the lanthanides' contraction. In our r²SCAN tests against measured cells, insulators' volumes were typically 2% too large with Pr or Nd and 1 to 2% too small with Dy to Tm, against 0.5% too large with Y, La or Lu.", "Our PAW files hold the 4f electrons of Er in the core, as those of a trivalent ion, so its 4f moments and levels are left out unless a method treats that shell by name."]}, "notes": ["Er is calculated as trivalent, with its 4f electrons held in the core, so their moment and levels are left out.", "Holding 4f in the core can leave false steps in formation energy against La and Lu, which keep it in the valence. We haven't measured them in PBEsol. A frozen 4f shell overstates the lanthanides' contraction. In our r²SCAN tests against measured cells, insulators' volumes were typically 2% too large with Pr or Nd and 1 to 2% too small with Dy to Tm, against 0.5% too large with Y, La or Lu."], "structure": {"cell": {"a": 3.648, "c": 8.867}, "sites": [["Er", "2a", 0, 0, 0], ["Au", "4e", 0, 0, 0.3346]], "relaxed_in": "PBEsol", "starting_structure": "a measured one from the Crystallography Open Database", "before_relaxation": {"space_group": "I4/mmm", "cell": {"a": 3.662, "c": 8.92}, "sites": [["Er", "2a", 0, 0, 0], ["Au", "4e", 0, 0, 0.333]]}}, "values": {"volume_Å3_per_atom": 19.67, "density_g_per_cm3": 15.79, "formation_energy_eV_per_atom": -0.905, "band_gap_eV": 0.0, "magnetic_order_without_4f_moments": "none"}, "measured": ["Measured at an unlisted temperature: a = 3.662 Å and c = 8.920 Å (Atoji, The Journal of Chemical Physics, 1972; COD 1510393). The relaxed volume is 1.4% smaller. In the measured cell, the relaxed fractional coordinates put every atom within 0.02 Å of its measured place."], "notes_on_the_results": {"notes": ["Relaxed ErAu₂: space group I4/mmm, 3 atoms in the primitive cell, 19.67 Å³ per atom, 15.79 g/cm³", "Neighbours: Er has 10 Au at 2.97 Å and 4 Er at 3.65 Å. Au has 5 Au (1 at 2.93 and 4 at 2.98 Å) and 5 Er at 2.97 Å.", "Formation energy: −0.905 eV per atom, from hcp Er (space group P6_3/mmc) and fcc Au (space group Fm-3m).", "Magnetism: no moments. No lower state came from starting with parallel spins. Er's 4f moment is left out, since its 4f electrons are held in the core.", "Band gap (PBEsol): none, so it is a metal. The density of states at the Fermi level, averaged over about 0.1 eV, is 0.33 per eV per atom."]}, "run_times": {"this_calculation": ["VASP, PBEsol single point, 3 runs (3 atoms, light settings): from 11 s (400 k-points) to 21 s (400 k-points, spin-polarised) on 16 vCPUs, summing to 47 s.", "The learned potential PET-OMat, finite-difference Hessian to precondition DFT's relaxation, 2 runs (3 atoms): 9 to 11 s each on 4 vCPUs (Intel Xeon).", "VASP, PBEsol relaxation, 2 runs (3 atoms, 3 steps): 38 s (400 k-points) and 73 s (1,944 k-points) on 16 vCPUs.", "VASP, PBEsol single point with band energies (3 atoms, 864 k-points, bands at 172 k-points): 33 s on 16 vCPUs (AMD EPYC).", "Together these used 52 vCPU-minutes."]}}